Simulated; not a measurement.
{"formula": "TbIr3B2", "space_group": "P6/mmm", "property": "phonon-limited electrical resistivity", "method": {"name": "Harmonic phonons and their coupling to the electrons by linear response in r²SCAN, without spin–orbit coupling, and then the Boltzmann equation, whose result our own script scales to the converged plasma energy", "program": "our DFT code", "known_error": "In our tests it gave 0.35 to 1.6 times the measured resistivities of 37 compounds, and typically 0.85 times, but no crystal in those tests has 4f moments."}, "notes": ["The mesh of phonons stands for a supercell 12 Å wide. The electrons' smearing of 0.4 eV, with which the phonons were calculated, can hide a weak charge-density wave. For the sums over the Fermi surface, the phonons and their coupling were interpolated onto a much denser mesh.", "The resistivity that is given without an axis is the inverse of the conductivity's mean over directions, the mean free path is a mean too, and the plasma energy a root mean square.", "The 4f moments of Tb, which would scatter the carriers too, are left out. Spin–orbit coupling is left out, which may matter with Ir.", "In our tests on 20 superconductors, λ in r²SCAN was typically 1.5 times the value inferred from experiment.", "The remaining notes are on the crystal's structure and ground state.", "Tb is calculated as trivalent, with its 4f electrons held in the core, so their moment and levels are left out. Its PAW file is pslibrary's, regenerated with an added f projector that was set by agreement with VASP.", "The ground state's values with spin–orbit coupling are our DFT code's without it, plus the changes that VASP finds in r²SCAN, since our DFT code can't add it with our PAW files that hold 4f electrons in the core."], "caution": "Some of these results are doubtful; see the notes after them.", "structure": {"cell": {"a": 5.448, "c": 3.121}, "sites": [["Tb", "1a", 0, 0, 0], ["Ir", "3g", 0.5, 0, 0.5], ["B", "2c", "1/3", "2/3", 0]], "relaxed_in": "r²SCAN", "starting_structure": "a calculated one from the Materials Project"}, "values": {"resistivity_300K_microohm_cm": 47, "resistivity_by_axis_300K_microohm_cm": {"a": 75, "c": 27}, "resistivity_rise_300K_percent_per_K": 0.36, "resistivity_77K_microohm_cm": 9.8, "resistivity_of_8nm_wire_along_best_of_three_axes_300K_microohm_cm": 34, "current_weighted_mean_free_path_300K_nm": 4.5, "drude_lifetime_300K_fs": 5.3, "electronic_thermal_conductivity_by_wiedemann_franz_300K_W_per_m_K": 15, "plasma_energy_eV": 4.4, "plasma_energy_by_axis_eV": {"a": 3.4, "c": 5.9}, "root_mean_square_fermi_speed_1e6_m_per_s": 0.58, "states_of_both_spins_at_fermi_level_per_eV_per_atom": 0.3, "electron_phonon_coupling_lambda": 0.95, "transport_electron_phonon_coupling": 1.04, "phonon_energy_below_which_half_of_the_transport_coupling_lies_meV": 7.4, "phonon_energy_below_which_half_of_the_resistivity_at_77K_lies_meV": 6.7}, "ground_state": {"method": "r²SCAN", "program": "our DFT code", "energy_above_hull_meV_per_atom": 8, "magnetic_order_without_4f_moments": "none"}, "notes_on_the_results": {"notes": ["In μΩ cm, the resistivity is 1207 times the transport coupling, λ_tr, over the square of the plasma energy in eV, times 0.96 for how fully 300 K excites the phonons, and times 0.76 for the rest: the current favours the states that scatter least, and the bands change within kT of the Fermi level. The rise with temperature and the value at 77 K are by Ziman's formula, which at 77 K lay 10 to 80% above the full Boltzmann equation in our tests.", "The wire is a square one along c, the best of three directions at right angles, whose walls scatter every electron diffusely. Wires in other directions may differ: in our two tests on cubic metals, they gave up to 7% more in NiAl, and about twice as much in ReO₃.", "The mean free path isn't scaled to the converged plasma energy, and its convergence with the mesh for the Fermi surface wasn't checked. With an eighth of the points on the mesh for the Fermi surface, the resistivity comes out within 1%, and the wire's differs by under 1%. The full mesh's density of states is within 3% of the converged one. The phonons' own mesh wasn't refined. At q = (0.5, 0, 0) and q = (0.5, 0, 0.5) in the reciprocal axes of the cell that is given, where a distortion would double the primitive cell, the phonons are merely interpolated, so an instability there could be missed."]}, "run_times": {"this_property": ["Our DFT code, r²SCAN single point, 2 runs (6 atoms): 8 s (200 k-points) and 13 s (1,296 k-points) on 4 vCPUs (Intel Xeon).", "Our DFT code, r²SCAN relaxation (6 atoms, 588 k-points, 4 steps): 15 s on 4 vCPUs (Intel Xeon).", "Our DFT code, r²SCAN DFPT electron–phonon coupling with its ground state, Boltzmann resistivity and Eliashberg equations (6 atoms, 972 k-points, 36-point q-mesh, 18,432-point fine k- and q-mesh): 13 min on 60 vCPUs (Intel Xeon).", "Together these used 13 vCPU-hours."]}}